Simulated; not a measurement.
{"step": "SiH3CH3* → CH3* + SiH3*", "face": "Cu(111)", "about": "Part of a network of reactions for the thermal atomic layer deposition of Cu on itself. The slab was cut from the crystal at rev-vdW-DF2's lattice (a = 3.608 Å), and is 6.2 Å thick, with its lowest 50% of atoms held. In rev-vdW-DF2's tests of this slab with Cl, CO and an adatom, a finer k-mesh than the energies' moved an energy of adsorption by up to 0.02 eV (1.4%), a wider cell (where the site was the same) by 0.03 eV (2.2%), and more held layers by 0.04 eV (3.0%), where the percentages are of those energies' mean size.", "method": "Plane-wave PAW DFT in our DFT code. rev-vdW-DF2 made the structures and vibrations, from starts that learned potentials proposed, and r²SCAN+rVV10, optB88-vdW and RPBE are single points on those structures. optB88-vdW is close kin to rev-vdW-DF2, so their agreement shows little, and RPBE has no dispersion, so it binds large fragments too weakly. A star marks what is adsorbed. Each fragment is alone in its cell on a clean face, where a film that grows is crowded and rough. Energies are electronic, with no zero-point energy unless they say so. The slab is Cu64, with its lowest 32 atoms held, in a cell of 0.90 nm² by 22.5 Å, with a dipole correction. Its k-mesh is 2×2 shifted for structures and 4×4 shifted for energies, which are extrapolated from a Gaussian smearing of 0.2 eV. Each energy had a search for lower electronic states. rev-vdW-DF2's also tested for a magnet, and the other methods have spin only where it found one. Wavenumbers are with the slab held still, so by the reduced mass the stretch of a bond to one of its atoms is too low, by up to about half where that atom is much the lighter. Reactants and products are each at their lowest found, and apart, from runs that aren't among those timed here. For a metal complex that any cycle doses, a whole silane, H2, O2, O3 and N2O, that is only among the forms in which it lands from the gas. Free molecules and solids were relaxed in rev-vdW-DF2 too, in cells and meshes of their own, and each method has one cutoff for them and the slab. Atoms count as bonded within 1.22 times the sum of their covalent radii plus 0.1 Å, and hollows of different stacking aren't told apart.", "search": "The learned potential PET-MAD began 36 scans and 80 guesses with the bonds half made, and refined the lowest. Another learned potential climbed from 32 copies of the lowest tops. DFT tried 3 of the lowest paths, and a lower one may exist. Moves between sites and conformers are taken to be faster than the step. One calculator jumped between all these structures, which is the likely cause of any warning on its trajectory's energy.", "known_errors": ["Against 15 barriers of small molecules on Ru, Rh, Ir and NiAl, derived from measurements (three are those of functionals that match molecular beams, one of them RPBE), the mean absolute error was 0.41 eV (46% of the mean size) in rev-vdW-DF2, 0.50 (55%) in r²SCAN+rVV10, 0.35 (39%) in optB88-vdW and 0.16 (18%) in RPBE. On average rev-vdW-DF2 put the 7 from the gas 0.56 eV (77%) too low, the 5 splittings on the surface 0.29 eV (31%) too low and the 3 recombinations 0.28 eV (22%) too high. In rev-vdW-DF2, 29 differences between them of over 0.2 eV (0.87 on average) were 58% off, and 86% had the right sign. So rev-vdW-DF2 missed our pass mark (0.2 eV and 25%, with differences under 50% off and 85% right in sign). RPBE met it. Trends between faces are barely tested. No measured case had a halogen, a precursor or a large ligand, or was on Mo or a silicide.", "A random 162 steps were searched again on PET-MAD alone, about three times as hard and from another seed. In rev-vdW-DF2 its top was over 0.1 eV lower (about 14% of a typical barrier) in 24, and that much higher in 11. Only 10 of the lower ones were converged saddles that lead to the products, and those were at most 0.5 eV lower.", "As a test of the program alone, VASP made r²SCAN+rVV10 single points on the same structures for 1099 steps of smaller fragments without spin. Its barriers differed from our DFT code's by a mean 0.004 eV (0.6% of their mean size), and by at most 0.03."], "outcome": "The top is a saddle that was converged on DFT's forces, with a negative curvature along its mode. DFT relaxations from its two sides gave the structures before and after it. Those could stop at 0.05 eV/Å, so either may be a shelf and no true minimum.", "reaction_energy_eV": {"rev-vdW-DF2": 0.44, "r²SCAN+rVV10": 0.34, "optB88-vdW": 0.46, "RPBE": 0.59, "range": "0.25 eV, 55% of their mean size (0.12 eV without RPBE)", "signs": "agree"}, "in_rev-vdW-DF2": {"apart": {"SiH3CH3*": "Si to 2 Cu; H to 1 Cu (×2)", "CH3*": "C to 3 Cu", "SiH3*": "Si to 3 Cu; H to 1 Cu"}, "along_the_path": {"before": {"eV_against_the_top_on_the_structures_mesh": -1.64, "parting_C1–Si5_Å": 1.89, "bonded": "Si to 2 Cu; H to 1 Cu (×2)"}, "top": {"eV_against_the_top_on_the_structures_mesh": 0.0, "parting_C1–Si5_Å": 2.61, "bonded": "C to 1 Cu; Si to 4 Cu; H to 1 Cu (×2)"}, "after": {"eV_against_the_top_on_the_structures_mesh": -1.18, "parting_C1–Si5_Å": 4.52, "bonded": "C to 3 Cu; Si to 3 Cu; H to 1 Cu"}}, "at_the_top": {"bonds_to_the_slab_Å": {"C1–Cu(s)": [2.06], "Si5–Cu(s)": [2.27, 2.27, 2.57, 2.88], "H7–Cu(s)": [1.68], "H8–Cu(s)": [1.68]}, "own_bonds_Å": {"C1–H2": 1.1, "C1–H3": 1.1, "C1–H4": 1.11, "Si5–H6": 1.49, "Si5–H7": 1.66, "Si5–H8": 1.66}, "bader_charge_e": -0.18, "bader_charges_e": {"C1": -0.32, "H2": 0.01, "H3": 0.01, "H4": -0.04, "Si5": 1.75, "H6": -0.61, "H7": -0.49, "H8": -0.49}, "work_function_eV": {"clean": 5.02, "with_it": 4.58}, "d_band_centre_of_the_bonded_atoms_when_clean_eV": -2.44, "largest_move_of_a_slab_atom_Å": 0.25, "wavenumbers_cm-1": "327i 50 91 121 199 281 344 415 466 526 547 610 657 1055 1088 1142 1349 1356 1377 1402 2135 2849 2946 3020", "structure_Å": "C1 0.00 0.00 2.31; H2 0.08 1.08 2.53; H3 0.94 -0.52 2.54; H4 -0.71 -0.38 3.08; Si5 -2.22 -1.26 1.76; H6 -2.70 -1.55 3.14; H7 -2.70 0.32 1.65; H8 -1.10 -2.47 1.65; Cu(s) -0.10 -0.04 0.25; Cu(s) -3.90 -2.23 0.07; Cu(s) -2.73 0.07 0.00; Cu(s) -1.32 -2.37 -0.01"}}, "notes": ["In RPBE the reactant lies above the free molecule at this structure, so that method's rates here mean little."], "run_times": ["a search for a fragment's poses with the learned potential PET-MAD (72 atoms): 396 s on 16 vCPUs (Intel Xeon).", "a search for a step's saddles with the learned potential PET-MAD (72 atoms): 3,278 s on 16 vCPUs (Intel Xeon).", "rev-vdW-DF2 search for a saddle and its ends in our DFT code, with the learned potential PET-MAD choosing the steps, 2 runs (72 atoms): 957 to 1,571 s each on 16 vCPUs (AMD EPYC, Intel Xeon).", "rev-vdW-DF2 relaxation of a slab in our DFT code (64 atoms): 33 s on 16 vCPUs (AMD EPYC).", "rev-vdW-DF2 single point on a slab in our DFT code, with a search for lower electronic states, 3 runs (64 to 72 atoms): 61 to 446 s each on 16 vCPUs (AMD EPYC, Intel Xeon).", "r²SCAN+rVV10 single point on a slab in our DFT code, with a search for lower electronic states, 2 runs (64 to 72 atoms): 156 to 197 s each on 16 vCPUs (AMD EPYC).", "optB88-vdW single point on a slab in our DFT code, with a search for lower electronic states, 2 runs (64 to 72 atoms): 51 to 90 s each on 16 vCPUs (AMD EPYC).", "RPBE single point on a slab in our DFT code, with a search for lower electronic states, 2 runs (64 to 72 atoms): 42 to 54 s each on 16 vCPUs (AMD EPYC).", "searches for saddles and their ends with a learned potential, and not DFT (72 atoms): 23 s on one shared H100.", "rev-vdW-DF2 force constants of an adsorbate by finite differences in our DFT code, 2 runs (72 atoms): 531 to 615 s each on 16 vCPUs (AMD EPYC, Intel Xeon)."]}